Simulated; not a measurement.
{"formula": "ScPt2Zn", "space_group": "I4/mmm", "property": "optical response and colour of a metal", "method": {"name": "r²SCAN", "program": "dft", "known_error": "In our tests on 21 metals, its reflectance near 633 nm missed the measured one by 4 percentage points in the median, but by 19 to 28 in copper, TiN and AuAl₂, and in an earlier test by 38 in VN."}, "notes": ["The spectrum is that of independent particles, without local fields or spin–orbit coupling. The free electrons' damping isn't calculated, but taken as 0.1 eV. The transitions between bands are smeared by 0.1 eV, and their lifetimes, which would smooth peaks and dips, are left out.", "A reflectance is a flat surface's at normal incidence, and the colour is that of its mirror reflection in daylight. They and ε are means over polarisations. The film is free-standing and has that mean ε, and the sunlight is AM1.5G. The sphere is far smaller than the wavelength, and a value for a range is a mean over photon energy.", "The lowest plasmon is taken as the first energy at which ε₁ rises through zero with an ε₂ under 2, or under 5 if that zero is sharp. The strongest peak of energy loss can lie far higher. Over 8 eV ε₁ often grazes zero, so the plasmon can be many eV wide, and another zero could have counted. Its energy hasn't been tested against measurement."], "values": {"unscreened_plasma_energy_of_free_electrons_eV": 5.5, "least_unscreened_plasma_energy_over_polarisations_eV": 3.65, "polarisation_of_plasmon_and_onset": "along c", "lowest_plasmon_eV": 13.02, "interband_onset_eV": null, "reflectance_percent": {"450 nm": 49, "550 nm": 49, "633 nm": 58, "650 nm": 60}, "permittivity_at_633_nm": {"ε1": -2.2, "ε2": 21}, "interband_ε2": {"0.5 eV": 4.5, "0.75 eV": 10, "1 eV": 31, "1.25 eV": 30, "1.5 eV": 28, "2 eV": 20, "3 eV": 14, "5 eV": 8.7}, "plasmonic_quality_−ε1/ε2_at_633_nm": 0.11, "colour_CIELAB": {"L*": 77, "a*": 3, "b*": 2, "C*": 4}, "sunlight_absorbed_by_an_opaque_piece_percent": 40, "daylight_through_a_10_nm_film_percent": 24, "width_of_hyperbolic_range_eV": 0.3, "absorption_of_a_small_sphere_in_water_um2_per_um3": {"400 to 700 nm": 16, "700 to 1350 nm": 3.6}, "mean_interband_ε2_from_800_to_2500_nm": 22}, "structure": {"cell": {"a": 4.102, "c": 7.431}, "sites": [["Sc", "2a", 0, 0, 0], ["Pt", "4d", 0, 0.5, 0.25], ["Zn", "2b", 0, 0, 0.5]], "relaxed_in": "r²SCAN", "starting_structure": "a calculated one from the Open Quantum Materials Database"}, "ground_state": {"method": "r²SCAN", "program": "dft", "energy_above_hull_meV_per_atom": 0, "magnetic_order": "none"}, "notes_on_the_results": {"notes": ["The free electrons' plasma energy is 5.50 eV (3.6 across c and 8.0 along c). The plasmon is given for light polarised along c, where the crystal conducts best. That polarisation's ε₁ first rises through zero at 2.14 eV, but with an ε₂ of 7.3 that is too damped to count as a plasmon. The lowest zero that is sharp, or has little loss, is the plasmon at 13.02 eV.", "Up to 8 eV, the mean ε₂ of the transitions between bands has a local peak of 32 at 1.1 eV. For light polarised along c, the ε₂ of the transitions between bands is already over 1 at 0.3 eV, the lowest energy that is looked at, so no onset is given. A clear window, in which it stays under 1 just above the plasmon, is looked for only where the plasmon lies under 5 eV.", "At 633 nm, depending on the polarisation, it reflects 59% across c and 55% along c, a contrast of 5 points by the unrounded values.", "Between 0.5 and 5 eV, a small sphere of it in water absorbs with its most prominent peak at 2.04 eV, where its cross-section for each volume is 16 μm² per μm³ and ε is −2.6 + 6.8i for the polarisation that absorbs most. By 5 eV that cross-section has risen further, to 54. The sphere's plasmon needs ε₁ near −3.5 and a small ε₂.", "From 0.63 eV to 0.93 eV the crystal is hyperbolic: ε₁ is negative for one polarisation and positive for another, and in both larger in size than ε₂. The loss matters least at 0.76 eV, where ε is 29 + 17i across c and −89 + 18i along c. Its lower end is set by the positive ε₁, and just beyond it ε is 13 + 13i across c. Its upper end is set by the positive ε₁, and just beyond it ε is 35 + 37i across c."]}, "run_times": {"this_property": ["r²SCAN single point with independent-particle optics (4 atoms, 972 k-points, 35 empty bands): 5.0 min on 4 vCPUs (AMD EPYC)."]}}